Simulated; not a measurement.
{"formula": "Ag2FeSbO6", "space_group": "P2_1/c", "property": "Mössbauer parameters", "of": {"nucleus": "121Sb"}, "method": {"name": "r²SCAN", "program": "dft", "known_error": "In our tests its isomer shifts missed 16 measured ones by 0.5 mm/s on average, and its quadrupole couplings missed 83 measured ones of various elements, three of them Sb's, by 10% in the median."}, "notes": ["The parameters are for atoms at rest. Velocities are for the γ ray of 37.13 keV. They are calculated without the U, on the structure and in the magnetic order that r²SCAN+U gave. The coupling is eQVzz, for the ground level's tabulated quadrupole moment Q of −543 mb (Stone, IAEA, INDC(NDS)-0833, 2021).", "The hyperfine field rests on the calculated magnetic order, leaves out its orbital and dipolar parts, and isn't given as a value. At Sb in Pd₂MnSb it was 15% too large (Phys. Rev. C 13, OSTI 7362589).", "The isomer shift is against InSb, from the density at the nucleus by a straight line that is fitted to the measured shifts of 16 sites. In our tests that line put InSb itself at +0.47 mm/s, and not at zero. How well it ranks similar crystals hasn't been tested.", "Spin–orbit coupling is left out, which can move the gradients at and beside Sb. In our tests it moved some heavy elements' by next to nothing, and Bi's in Bi₂Se₃ by over half.", "The gradients are those of the magnetic state, whose order, uneven filling of the orbitals or slight distortion can give a site a gradient or an asymmetry that the structure's symmetry forbids.", "The remaining notes are on the crystal's structure and ground state.", "r²SCAN+U can choose the wrong magnetic order, or give one to a crystal that really has none."], "caution": "The crystal's structure or ground state is in some doubt; see the notes after the results.", "structure": {"cell": {"a": 5.356, "b": 5.482, "c": 9.44, "beta": 123.49}, "sites": [["Ag", "4e", 0.231, 0.0642, 0.7209], ["Fe", "2a", 0, 0, 0], ["Sb", "2d", 0.5, 0, 0.5], ["O", "4e", 0.1407, 0.047, 0.2561], ["O", "4e", 0.2714, 0.7136, 0.0595], ["O", "4e", 0.3576, 0.219, 0.067]], "relaxed_in": "r²SCAN+U (U = 2.5 eV on Fe)", "starting_structure": "a calculated one from the Open Quantum Materials Database"}, "values": {"sites": {"Sb": {"isomer_shift_mm_per_s": 7.51, "quadrupole_coupling_mm_per_s": -3.21, "Vzz_1e21_V_per_m2": 7.32, "asymmetry": 0.57, "Vzz_axis": "towards a neighbouring O", "contact_hyperfine_field_T": null}}}, "ground_state": {"method": "r²SCAN+U", "program": "dft", "energy_above_hull_meV_per_atom": 135, "magnetic_order": "antiferromagnetic"}, "notes_on_the_results": {"notes": ["At Sb the calculation gives a contact hyperfine field of zero.", "By Löwdin's projections, Sb's valence shell holds 1.01 s and 1.81 p electrons, of which the p orbital along the axis of Vzz holds 0.60 electrons, and the two across it 0.60 each on average. These counts move charge from anions to cations, so they compare only between sites with like neighbours, and to about 0.03 electron. In our tests an imbalance of under 0.2 electron followed the gradient poorly. In a few test crystals an s electron was worth about −19 mm/s of shift, and a p electron +1.", "The remaining notes are on the crystal's structure and ground state.", "The electrons with a U may settle in several states, and this is the lowest that a search found in this cell.", "The crystal has moments on Ag, which has no U, and in our tests on such compounds the gap in r²SCAN+U was typically a third of HSE06's."]}, "run_times": {"this_property": ["r²SCAN single point, 3 runs (40 atoms, spin-polarised): from 38 s (24 k-points) to 1.9 min (96 k-points) on 16 vCPUs (AMD EPYC), summing to 3.7 min.", "r²SCAN single point with electric field gradients (40 atoms, 96 k-points, spin-polarised): 88 s on 16 vCPUs (AMD EPYC).", "Together these used 82 vCPU-minutes."]}}